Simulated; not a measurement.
{"film": "borosilicate glass with four B to 15 Si", "guest": "Pb", "method": "Plane-wave PAW DFT in our DFT code, at Γ, in fixed periodic cells with one added atom of the guest. Many starts were proposed by a learned potential, and r²SCAN found every structure here, with a cutoff of 330 eV, coarse grids and a held total spin. Energies are single points at those structures, with a free spin and the program's search for lower electronic states, in r²SCAN, r²SCAN+rVV10 and PBEsol at 570 eV, and in HSE06 and DD-PBE0 at 510 eV. (The cutoffs are smooth, and the program's warnings quote their upper ends, 10% higher.) Another method may prefer another site, spin or path than r²SCAN's. DD-PBE0 is PBE0 with 1/ε∞ of exact exchange, here 0.47. A full shell with a wide gap was tested for a magnetic state only in r²SCAN. There is no spin–orbit coupling, and no thermal or zero-point term. A cell's highest filled and lowest empty Kohn–Sham levels are given where they lie at the guest, shifted for its images, which can put them outside the gap.", "cells": "The film is modelled by 5 periodic cells, with no surface, which were chosen from 12 for a low energy and a wide gap. Each was built from chosen groups, with no dangling bond, by Wooten, Winer and Weaire's bond switching on our own rough springs, at a chosen 2.12 g/cm³, so its chemistry is assumed, and a deposited film has more defects. The learned potential PET-MAD-S 1.6 then relaxed each, with or without a brief anneal, and kept whichever of 40 or more local disturbances lowered it, and r²SCAN+rVV10 relaxed it to zero stress. This record uses 2 of them.", "check_against_measurements": "We found no measured energy of solution or charge level to check these against. Ten ions' bonds in silica, two silicate glasses and As₂Se₃ were a mean of 3.7% from those in X-ray absorption, and mostly too long, which missed our mark of 3%. The measured ions have compensating charges nearby, which these lack, and six are in a glass of another composition.", "known_errors": "Cells scatter by a median 0.14 eV, and in 10 trials another seed's first search moved the stablest energy by a mean of 0.15 eV (each about 6% of a typical one), and at worst by 0.65 eV. In cells four times as large, 9 energies at charge +1 moved by a mean of 0.02 eV (about 1%), 16 at +2 by 0.10 eV (2%), and 10 at higher charges by 0.25 eV (5%), and at worst by 0.53 eV. About a tenth of charged sites have a potential that is centred away from the guest, and can be further off. VASP's r²SCAN, at the same structures, differed from 21 energies of solution by a mean of 0.04 eV (1.5%). A search twice as hard found a site over 0.1 eV lower for 16 of 81 charges, and ended that much higher for 3. Real films have rarer and deeper sites, and other defects, than a few small cells do, and their density may differ.", "film_alone": {"atoms_in_a_cell": {"Si": 30, "B": 8, "O": 72}, "density_g_per_cm3": 2.11, "r²SCAN_permittivity_at_Γ_as_a_median_of_three_cells": {"static": 3.62, "optical": 2.11}, "gap_at_Γ_eV": {"r²SCAN": 6.36, "r²SCAN+rVV10": 6.22, "PBEsol": 5.68, "HSE06": 7.48, "DD-PBE0": 10.54}}, "definitions": "An energy of solution is that of moving one atom from its own crystal (fcc Pb, relaxed in each semilocal method on a dense mesh), or from the vacuum, to the lowest site found in a cell. Any electrons go to or from the middle of that method's gap. A real contact sets another Fermi level, and each eV higher adds the charge × 1 eV, so a negative energy needn't mean that the metal dissolves. A charge is the whole cell's, and needn't be the guest's oxidation state. Its images are corrected by Kumagai and Oba's scheme. Charges from 0 to +3 were tried. A learned potential relaxed over 100 starts in a cell, in its voids and its bonds, and at each charge r²SCAN relaxed the lowest few and some others. The guest replaces no atom, so a slow reaction with the film could end lower. A charge has values only if r²SCAN leaves no loose electron, hole or spin in the film in at least half of the cells, though the film's own bonds may take up or give a pair of electrons. A level under 0 or over the gap lies in a band. Two of the film's atoms count as bonded up to 0.33 Å over their covalent radii's sum, unless both are Si, Ge, B or P and they share two or more N, O or C neighbours. A bond is listed as broken or made only if their distance also changes by over 0.5 Å, and a metal's contacts with metals, Si or Ge aren't listed.", "stablest_charge_at_mid-gap": {"r²SCAN": "+1", "r²SCAN+rVV10": "+1", "PBEsol": "+1", "HSE06": "+1", "DD-PBE0": "+1"}, "its_mean_energy_of_solution_eV": {"from_its_crystal": {"r²SCAN": 1.58, "r²SCAN+rVV10": 1.41, "PBEsol": 1.97}, "from_the_free_atom": {"r²SCAN": -1.24, "r²SCAN+rVV10": -1.69, "PBEsol": -1.37, "HSE06": -1.22, "DD-PBE0": -1.54}}, "references'_moments_μB": {"the_free_atom": 2.0}, "mean_charge_levels_over_the_valence_edge_eV": {"r²SCAN": {"+2/+1": 2.34, "+1/0": 4.07}, "r²SCAN+rVV10": {"+2/+1": 2.32, "+1/0": 4.07}, "PBEsol": {"+2/+1": 2.28, "+1/0": 3.88}, "HSE06": {"+2/+1": 3.25, "+1/0": 4.94}, "DD-PBE0": {"+2/+1": 4.98, "+1/0": 6.8}}, "methods_agree_on": {"the_stablest_charge": true, "the_sign_from_its_crystal": true, "the_sign_from_the_free_atom": true}, "by_charge": {"0": {"mean_from_its_crystal_eV": {"r²SCAN": 2.46, "r²SCAN+rVV10": 2.36, "PBEsol": 3.01}, "mean_from_the_free_atom_eV": {"r²SCAN": -0.35, "r²SCAN+rVV10": -0.74, "PBEsol": -0.33, "HSE06": -0.03, "DD-PBE0": -0.01}, "r²SCAN_lowest_sites": {"cell 1": {"from_its_crystal_eV": 2.57, "film's_bonds_changed": "none", "neighbours_Å": "none (the nearest is O at 2.83)", "guest's_Bader_charge_e": 0.16, "cell's_moment_μB": 2.0, "guest's_Hirshfeld_moment_μB": 1.49, "highest_filled_level": {"over_the_film's_valence_edge_eV": 4.52, "share_on_the_guest": 0.65}, "lowest_empty_level": {"over_the_film's_valence_edge_eV": 5.92, "share_on_the_guest": 0.57}, "atoms_within_3.6_Å_of_the_guest_xyz": "O -0.84 -2.67 0.41; O -0.44 2.81 0.00; O 1.93 -0.80 2.64; O -2.07 2.01 -1.84; B -2.66 -1.27 -1.79; O -0.36 -2.10 2.89; Si -1.96 2.95 -0.56"}, "cell 2": {"from_its_crystal_eV": 2.36, "film's_bonds_changed": "none", "neighbours_Å": "O 2.69", "guest's_Bader_charge_e": 0.12, "cell's_moment_μB": 2.0, "guest's_Hirshfeld_moment_μB": 1.59, "highest_filled_level": {"over_the_film's_valence_edge_eV": 4.24, "share_on_the_guest": 0.76}, "lowest_empty_level": {"over_the_film's_valence_edge_eV": 5.37, "share_on_the_guest": 0.66}, "atoms_within_3.6_Å_of_the_guest_xyz": "O -0.57 -2.62 -0.24; B 0.60 -3.33 -0.46"}}}, "+1": {"mean_from_its_crystal_eV": {"r²SCAN": 1.58, "r²SCAN+rVV10": 1.41, "PBEsol": 1.97}, "mean_from_the_free_atom_eV": {"r²SCAN": -1.24, "r²SCAN+rVV10": -1.69, "PBEsol": -1.37, "HSE06": -1.22, "DD-PBE0": -1.54}, "r²SCAN_lowest_sites": {"cell 1": {"from_its_crystal_eV": 1.58, "charge_correction_in_that_eV": 0.43, "film's_bonds_changed": "none", "neighbours_Å": "O 2.66", "guest's_Bader_charge_e": 0.88, "cell's_moment_μB": 1.0, "guest's_Hirshfeld_moment_μB": 0.8, "highest_filled_level": {"over_the_film's_valence_edge_eV": 2.56, "share_on_the_guest": 0.75}, "lowest_empty_level": {"over_the_film's_valence_edge_eV": 4.14, "share_on_the_guest": 0.6}, "atoms_within_3.6_Å_of_the_guest_xyz": "O 0.96 -2.47 -0.20; O -0.56 2.79 0.33; O -2.35 1.36 -0.91; O -2.65 -1.09 -0.75; O 2.54 1.08 1.10; O 2.96 -1.42 0.46; B 2.33 -2.53 0.01; Si -1.83 2.88 -0.70"}, "cell 2": {"from_its_crystal_eV": 1.58, "charge_correction_in_that_eV": 0.42, "film's_bonds_changed": "none", "neighbours_Å": "O 2.65, O 2.72", "guest's_Bader_charge_e": 0.89, "cell's_moment_μB": 1.0, "guest's_Hirshfeld_moment_μB": 0.75, "highest_filled_level": {"over_the_film's_valence_edge_eV": 2.95, "share_on_the_guest": 0.68}, "lowest_empty_level": {"over_the_film's_valence_edge_eV": 4.57, "share_on_the_guest": 0.56}, "atoms_within_3.6_Å_of_the_guest_xyz": "O -2.55 -0.04 -0.70; O 0.58 -1.37 2.27; O -2.25 -0.34 1.54; O 1.60 1.65 -1.76; O 2.60 1.36 0.68; B -3.07 0.12 0.56; O 0.39 -3.21 0.53; Si 2.35 2.42 -0.53; O 1.58 0.65 2.97; B 1.23 -0.62 3.25"}}}, "+2": {"mean_from_its_crystal_eV": {"r²SCAN": 2.42, "r²SCAN+rVV10": 2.2, "PBEsol": 2.54}, "mean_from_the_free_atom_eV": {"r²SCAN": -0.4, "r²SCAN+rVV10": -0.9, "PBEsol": -0.81, "HSE06": -0.73, "DD-PBE0": -1.25}, "r²SCAN_lowest_sites": {"cell 1": {"from_its_crystal_eV": 2.71, "charge_correction_in_that_eV": 1.74, "film's_bonds_changed": "none", "neighbours_Å": "O 2.60, O 2.62, O 2.63, O 2.66", "guest's_Bader_charge_e": 1.58, "cell's_moment_μB": 0, "lowest_empty_level": {"over_the_film's_valence_edge_eV": 2.36, "share_on_the_guest": 0.63}, "atoms_within_3.6_Å_of_the_guest_xyz": "O -2.38 -0.80 0.67; O 1.04 -2.18 1.00; O -1.32 -1.89 -1.27; O -2.05 1.62 0.47; O 0.15 2.12 -1.74; O 1.45 -0.01 -2.47; Si -2.25 -2.31 0.05; Si 1.60 1.63 -2.36; Si -3.31 0.56 0.48; B 2.39 -2.13 1.39; O 2.84 -0.94 1.82; O 2.70 1.91 -1.25"}, "cell 2": {"from_its_crystal_eV": 2.12, "charge_correction_in_that_eV": 1.73, "film's_bonds_changed": "none", "neighbours_Å": "O 2.53, O 2.58, O 2.62, O 2.64", "guest's_Bader_charge_e": 1.6, "cell's_moment_μB": 0, "lowest_empty_level": {"over_the_film's_valence_edge_eV": 2.88, "share_on_the_guest": 0.57}, "atoms_within_3.6_Å_of_the_guest_xyz": "O -2.02 0.51 1.44; O 0.39 -0.78 2.42; O 0.10 -2.52 0.68; O -2.47 0.45 -0.81; O 1.87 1.93 0.98; O 1.44 2.15 -1.59; B -2.95 0.70 0.45; O 0.92 -1.23 -2.71; O -0.62 -2.65 -1.72; Si 0.75 -2.39 2.18"}}}}, "charges_with_no_value": {"+3": "In r²SCAN a hole lies in the film, or in a new bond between its anions, in most or all of the cells."}, "run_times": ["the guest's starting places, by geometry alone, 2 runs: 9 s each on 4 vCPUs (AMD EPYC 9755).", "relaxations with a learned potential, and not DFT, 16 runs (111 atoms): 5 to 22 s each on one shared H100.", "relaxations at each charge, in r²SCAN at the searches' cutoff, in our DFT code, 2 runs (111 atoms): 180 to 188 s each on one H100.", "single points in r²SCAN, then r²SCAN+rVV10, then PBEsol, with the search for lower states, in our DFT code, 8 runs (110 to 111 atoms): 58 to 638 s each on 8 vCPUs (AMD EPYC, AMD EPYC 9755).", "single points in HSE06, then DD-PBE0, with the search for lower states, in our DFT code, 2 runs (110 atoms): 16 to 19 s each on one H200.", "single points in HSE06, then DD-PBE0, with the search for lower states, in our DFT code, 6 runs (111 atoms): 15 to 42 s each on one H100.", "relaxations of the film with the guest taken out, in r²SCAN at the searches' cutoff, in our DFT code, 2 runs (110 atoms): 312 to 392 s each on 4 vCPUs (AMD EPYC 9755).", "single points in r²SCAN, with the search for lower states, in our DFT code (110 atoms): 55 s on 8 vCPUs (AMD EPYC 9755).", "the free atom in r²SCAN, in our DFT code (1 atoms): 520 s on 8 vCPUs (AMD EPYC).", "the free atom in r²SCAN+rVV10, in our DFT code (1 atoms): 533 s on 8 vCPUs (AMD EPYC).", "the free atom in PBEsol, in our DFT code (1 atoms): 472 s on 8 vCPUs (AMD EPYC).", "the free atom in HSE06, in our DFT code (1 atoms): 110 s on 8 vCPUs (AMD EPYC).", "the free atom in DD-PBE0, in our DFT code (1 atoms): 104 s on 8 vCPUs (AMD EPYC).", "the guest's own crystal, relaxed in r²SCAN, in our DFT code (1 atoms): 16 s on 8 vCPUs (AMD EPYC).", "the guest's own crystal, relaxed in r²SCAN+rVV10, in our DFT code (1 atoms): 16 s on 8 vCPUs (AMD EPYC).", "the guest's own crystal, relaxed in PBEsol, in our DFT code (1 atoms): 12 s on 8 vCPUs (AMD EPYC)."]}